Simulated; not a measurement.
{"formula": "Rb2SnBr4", "space_group": "Cmmm", "property": "relaxed structure and formation energy", "method": {"name": "r²SCAN+rVV10", "program": "dft"}, "notes": ["A learned potential took the relaxation's first steps, and DFT finished it. No distortion of lower symmetry was looked for, except any that an order of spins or orbitals brings, so the crystal may be unstable against one.", "The values with spin–orbit coupling rest on a further run, with no atom moved. All the others leave it out.", "The hull is built from a list of measured and predicted phases of these elements, in the same method. Most of those were relaxed by a learned potential and then loosely by DFT, which in a few left the potential's cell as it was.", "A label such as Br1 counts that element's sites, in the structure's order.", "The formation energy is relative to bcc Rb, grey Sn and solid Br₂.", "Our list of phases has no other structure of this formula, so none was compared.", "The gap of a halide in r²SCAN+rVV10 is typically 25 to 35% too narrow, by our tests."], "structure": {"cell": {"a": 10.026, "b": 13.468, "c": 4.494}, "sites": [["Rb", "4e", 0.25, 0.25, 0], ["Sn", "2c", 0.5, 0, 0.5], ["Br", "4g", 0.2979, 0, 0], ["Br", "4j", 0, 0.279, 0.5]], "relaxed_in": "r²SCAN+rVV10", "before_relaxation": {"source": "a calculated one from the Alexandria database", "space_group": "Cmmm", "cell": {"a": 10.191, "b": 13.734, "c": 4.621}, "sites": [["Rb", "4e", 0.25, 0.25, 0], ["Sn", "2c", 0.5, 0, 0.5], ["Br", "4g", 0.3021, 0, 0], ["Br", "4j", 0, 0.2807, 0.5]]}}, "values": {"formation_energy_eV_per_atom": -1.466, "energy_above_hull_meV_per_atom": 63, "cohesive_energy_eV_per_atom": 3.05, "band_gap_eV": 2.87, "gap_is_direct": false, "least_direct_gap_eV": 3.2, "density_g_per_cm3": 3.33, "volume_Å3_per_atom": 43.34, "magnetic_order": "none", "formation_energy_with_spin_orbit_eV_per_atom": -1.459, "band_gap_with_spin_orbit_eV": 2.81, "least_direct_gap_with_spin_orbit_eV": 3.13, "dimensions_of_bonding": 3, "is_polar": false, "nearest_neighbours_Å": {"Sn–Br": 2.98, "Rb–Br": 3.39}, "neighbours": {"Rb": "6 Br (4 at 3.39 and 2 at 3.40 Å) [RbBr₆ octahedron, angles 77 to 103°]", "Sn": "6 Br (2 at 2.98 and 4 at 3.03 Å) [SnBr₆ octahedron, angles 84 to 96°]", "Br1": "2 Sn at 3.03 Å (96° apart) and 2 Rb at 3.40 Å", "Br2": "1 Sn at 2.98 Å and 4 Rb at 3.39 Å"}, "lowest_mixture_of_other_formulas": [{"formula": "Rb3Sn2Br7", "space_group": "P2_1/c", "share_of_atoms": 0.857, "formation_energy_eV_per_atom": -1.453, "structure_is_by_analogy": true}, {"formula": "RbBr", "space_group": "Pm-3m", "share_of_atoms": 0.143, "formation_energy_eV_per_atom": -1.985, "structure_is_from": "the Materials Project"}], "energy_above_that_mixture_meV_per_atom": 63}, "notes_on_the_results": {"notes": ["Through its 6 Br, Sn shares edges with 2 Sn. That count leaves out Rb.", "The RbBr in the mixture lies 3 meV per atom below its usual form, which is in space group Fm-3m (COD 9009737).", "The relaxed crystal is itself among the listed phases, one from Alexandria.", "No moments survive from a start with parallel spins.", "The band gap is indirect, from a point near k = (0, 0, 0.37) to the zone-boundary point k = (0.5, 0.5, 0). The least direct gap lies at a point near k = (0.67, 0, 0). Here k is in the reciprocal axes of the conventional cell."], "on_the_method": {"known_error": "On compounds with a large volume per atom in our tests, it missed measured formation enthalpies by 0.06 eV per atom and volumes by 1.7% on average. Its competing phases and elements may have used any of our builds. Put on one zero, their energies agreed within 0.13 meV per atom in nine of ten, but about one magnetic run in fifty ended in another state."}}, "run_times": {"relaxation_and_ground_state": ["The learned potential PET-MAD, first guess at the structure, which DFT may not use (7 atoms): 11 s on 4 vCPUs (Intel Xeon).", "r²SCAN+rVV10 single point, 2 runs (7 atoms): 4 s (24 k-points) and 12 s (32 k-points, spin-polarised) on 4 vCPUs (Intel Xeon).", "r²SCAN+rVV10 relaxation, 2 runs (7 atoms): 11 s (32 k-points, 6 steps) and 12 s (144 k-points, 2 steps) on 4 vCPUs.", "r²SCAN+rVV10 single point with band energies, 3 runs (7 atoms, 32 k-points): from 6 s (bands at 27 k-points) to 28 s (bands at 59 k-points) on 4 vCPUs, summing to 41 s.", "r²SCAN+rVV10+SOC single point with band energies (7 atoms, 24 k-points, bands at 14 k-points): 6 s on 16 vCPUs (AMD EPYC).", "Together these used 7.7 vCPU-minutes."]}}